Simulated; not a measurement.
{"formula": "Pb3ZrTi2O9", "space_group": "Cm", "property": "point defect", "of": {"defect": "Nb on Ti's site", "site": ["Ti", "2a", 0.3055, 0, 0.8242]}, "method": {"name": "HSE06 supercell at one k-point, with the atoms held where r²SCAN left them after a search in PBEsol, and corrected for its size", "program": "VASP 6.6.1, with our DFT code for the band gap and the permittivities, and pydefect 0.10.1 for the correction"}, "notes": ["Charges from +1 to −1 were calculated, in a supercell of 90 atoms whose images lie 10.3 Å apart. There, at one mean-value k-point, away from Γ, VASP relaxed eleven defect structures with PBEsol, and then, with r²SCAN, the best at each charge that the defect held. A relaxation stops, often at its first step in the second functional, once it is predicted to gain under 4 meV more in the first or 8 meV in the second, and that gain is counted. One that runs out of steps may have up to 50 meV left. The size correction (after Kumagai and Oba) uses a static permittivity of 22 to 172 by axis. Of two sites it is on the one that is lowest at a charge of +1, by 0.10 eV in PBEsol. Its other charges were started only there, and on another site its levels may differ.", "Only the nearest neighbours are listed, so longer bonds may be left out.", "In such a compound of Pb and Ti, HSE06's gap may be too wide as well as too narrow, and the levels' depths err with it.", "The remaining notes are on the crystal's structure and ground state.", "The gap in r²SCAN is typically 20 to 30% too narrow, by our tests."], "caution": "Some of these results are doubtful; see the notes after them.", "values": {"host_band_gap_eV": 3.38, "stable_charges": [1, 0], "further_charges_may_be_stable": true, "transition_levels": [{"charges": "+1/0", "above_valence_band_eV": 3.05, "below_conduction_band_eV": 0.33}]}, "structure": {"cell": {"a": 10.277, "b": 5.603, "c": 7.035, "beta": 85.87}, "sites": [["Pb", "2a", 0, 0, 0], ["Pb", "2a", 0.3346, 0, 0.3257], ["Pb", "2a", 0.6577, 0, 0.6918], ["Zr", "2a", 0.976, 0, 0.4957], ["Ti", "2a", 0.3055, 0, 0.8242], ["Ti", "2a", 0.6511, 0, 0.1651], ["O", "2a", 0.1192, 0, 0.6615], ["O", "2a", 0.4409, 0, -0.0332], ["O", "2a", 0.7878, 0, 0.3039], ["O", "4b", 0.0345, 0.2623, 0.297], ["O", "4b", 0.1962, 0.2527, -0.0254], ["O", "4b", 0.358, 0.2449, 0.6414]], "relaxed_in": "r²SCAN", "starting_structure": "a calculated one from the Materials Project"}, "ground_state": {"method": "r²SCAN", "program": "our DFT code", "energy_above_hull_meV_per_atom": 20, "magnetic_order": "none"}, "notes_on_the_results": {"notes": ["VASP then ran HSE06 on three of the defect's structures and on the perfect cell, with the atoms held. Those are the states that were stable in r²SCAN or might become so, with any other spin that lay lowest in PBEsol but that neither of the two could hold, and the hybrid hasn't tested any other charge. The valence-band top is the perfect cell's highest level, moved by r²SCAN's step from its k-point to the true top, and the gap of 3.4 eV is HSE06's by our DFT code. These values leave out spin–orbit coupling, which narrows the ground state's gap by 0.03 eV.", "As the Fermi level rises through the gap, the defect's charge goes from +1 to 0. (+1/0) lies 3.05 eV above the valence-band top and 0.33 eV below the conduction-band bottom. No negative state was found to be stable in the gap (but no starting structure put a second electron into the first one's distortion).", "Counting from the valence-band top, the study from r²SCAN's energies, in the same gap, has (+1/0) at 3.11 eV. That study's energy at a charge of 0 isn't plain r²SCAN's, whose self-interaction tends to spread a carrier. The trapped electron's energy is taken from its orbital, as calculated in the same structure without that carrier. Not all of that study's levels are settled.", "At a charge of +1, it has 6 O at 1.86 to 2.24 Å, where Ti had 6 O at 1.77 to 2.30 Å. At a charge of 0, with one unpaired electron and 54% of the atoms' spin on one Nb, it has 6 O at 1.87 to 2.27 Å, where Ti had 6 O at 1.77 to 2.30 Å.", "Where Nb has a partly filled d or f shell, its levels are less sure, since its structures and spins come from semilocal functionals, and a hybrid too can misplace such a shell. At a charge of −1 the extra electrons spread widely from each of the search's usual starting structures that settled in PBEsol, whose conduction band lies too low. So four distorted starting structures were relaxed again at a k-point where that band lies 0.19 eV higher. None gave a settled structure with those electrons localised in the gap. A DX centre isn't ruled out."], "on_the_method": {"known_error": "Twenty donors' levels were 0.13 eV from measured ones on average, but the eight deeper than 0.1 eV were 0.3 off and the worst 1.2."}}, "run_times": {"this_property": ["Our DFT code, r²SCAN single point (15 atoms, 48 k-points): 14 s on 4 vCPUs (Intel Xeon).", "Our DFT code, HSE06 single point with band energies (15 atoms, 48 k-points, bands at 4 k-points): 63 s on 16 vCPUs (AMD EPYC).", "Our DFT code, r²SCAN single point with band energies (15 atoms, 90 k-points, bands at 4 k-points): 22 s on 4 vCPUs (Intel Xeon).", "Our DFT code, r²SCAN DFPT Γ-point phonons, permittivity and Born charges with their ground state (15 atoms, 48 k-points, further k-points of its own for the field's response): 40 s on 16 vCPUs (AMD EPYC).", "Our DFT code, r²SCAN DFPT Γ-point phonons with their ground state (15 atoms, 240 k-points): 98 s on 16 vCPUs (AMD EPYC).", "pydefect, finite-size charge corrections, 18 runs: 2 to 7 s each on 4 vCPUs (AMD EPYC), summing to 62 s.", "Its runs, timed or not, include those on the perfect crystal, and the semilocal search for the defect's structures."]}}